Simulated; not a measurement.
{"formula": "Sc3CSe2", "space_group": "Immm", "property": "Bader charges", "method": {"name": "r²SCAN, with Bader's analysis of the density", "program": "our DFT code", "known_error": "In our tests on over 100 crystals, our DFT code's and VASP's mean charges of an element differed by 0.01 e in the median, and by about 0.3 e at most, in perchlorates, where our DFT code's match a calculation with all the electrons."}, "notes": ["A Bader charge is not an oxidation state: in a salt it's usually smaller, and in an alloy it also counts how the atoms share the space.", "Our own script averages the atoms' charges, and gives any maximum of the density on a bond between two like atoms of a non-metal or metalloid to those atoms.", "Electrons between the atoms, as in an electride, count as an atom's unless the density has a maximum there."], "caution": "The crystal's structure or ground state is in some doubt; see the notes after the results.", "structure": {"cell": {"a": 3.554, "b": 5.204, "c": 11.532}, "sites": [["Sc", "2a", 0, 0, 0], ["Sc", "4i", 0, 0, 0.3709], ["C", "2d", 0.5, 0, 0.5], ["Se", "4j", 0.5, 0, 0.1749]], "relaxed_in": "r²SCAN", "starting_structure": "a calculated one from the Alexandria database"}, "values": {"mean_charges_e": {"Sc": 1.68, "C": -2.24, "Se": -1.41}, "mean_basin_volumes_Å3": {"Sc": 10.6, "C": 20.3, "Se": 27.2}}, "ground_state": {"method": "r²SCAN", "program": "our DFT code", "energy_above_hull_meV_per_atom": 46, "magnetic_order": "none"}, "notes_on_the_results": {"notes": ["The remaining notes are on the crystal's structure and ground state.", "Another structure of this formula, one built by analogy with a form of Sc₃PSe₂, in space group C2/m, lies 46 meV per atom below the crystal."]}, "run_times": {"this_property": ["Our DFT code, r²SCAN single point with Bader charges (6 atoms, 960 k-points): 25 s on 4 vCPUs (Intel Xeon)."]}}